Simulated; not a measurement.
{"material": "C2/c Ta₂O₅(100) on monolayer MoS₂", "what": "A dielectric film's permittivity, and the inverse capacitance of its ideal interface, calculated in r²SCAN+rVV10", "check_against_measurements": "The interface capacitance from this method failed its check against measurements, so it is only an ideal, abrupt interface's and shouldn't be taken for a real device's. On six measured capacitors it did worse than guessing, being about 60 m²/F too low for two of amorphous Al₂O₃, for which sapphire stood in, and from 7 too low to 9 too high for the others. The permittivities were far better than guessing, but also missed the bars that were set beforehand: the static one through a few crystals with soft modes, and the electronic one narrowly.", "cell": {"method": "Both lattices are from r²SCAN+rVV10 in VASP, and the channel is strained to fit the film. This is the pair's smallest fit, whose faces needn't be those that would grow. The learned potential PET-MAD, with D3's dispersion, relaxed 32 placings and chose the endings and how the two lie, on a thicker channel that was then cut to one layer. r²SCAN+rVV10 in our DFT code then relaxed the stack to 0.01 eV/Å, within any symmetry that it nearly had, and with the channel's furthest plane of atoms held where that potential left it. The DFT runs have no spin. It wasn't searched for unstable modes, and nothing tests whether the two would react.", "film": {"bulk_lattice_lengths_A": [12.798, 4.838, 5.511], "atoms": 112, "thickness_between_outer_atoms_A": 23.8, "plane_at_the_interface_before_relaxing": "4 O"}, "channel": {"bulk_lattice_lengths_A": [3.175, 3.175, 12.402], "atoms": 18, "thickness_between_outer_atoms_A": 3.1, "plane_at_the_interface_before_relaxing": "6 S", "strain_in_the_plane": "+1.6% and +0.2%"}, "shortest_distance_across": "3.00 Å, from the channel's S to the film's O"}, "warnings": ["This is the B form of Ta₂O₅, which is made under pressure, and not the form of usual films.", "The film meets the channel with a bare cut of its crystal, whose atoms lack neighbours. A real, passivated face may lie further off, and each Å of vacuum adds 11.3 m²/F."], "definitions": "The permittivity is along the film's normal. For a film of thickness t, 1/C per area is t/(ε ε₀) plus this one interface's inverse capacitance, and a capacitor's other interface adds its own. t counts from where the film would begin if all its atoms had the density of its middle, and each Å by which that plane is moved into the film adds 11.29/ε m²/F. A negative value only means that the film acts thinner than t. The added oxide thickness is the same quantity in Å of SiO₂. The channel's quantum capacitance is left out, and is a further term in series, which can be far larger. Here t counts from 2.07 Å above the channel's highest atom. Our DFT code's own output counts t from the input's dielectric_boundary, midway between the two sides, so it prints another value.", "with_relaxed_ions": {"method": "r²SCAN+rVV10, on 6×3 k-points with 0.026 eV of Fermi–Dirac smearing. A charged sheet over the film draws in 3×10¹² holes per cm², and the values come from a straight line through the potential's change in the film. The ions relax in its field, at 0 K, with the film free along its normal and in shear but clamped in its plane. Constant forces cancel those that the first relaxation left. Electrons were tried first, with frozen ions, and gave no value.", "program": "Our DFT code (PAW, 500 eV)", "known_error": "The permittivity was a median of 4% from measurements at room temperature, on 39 crystals, but four of the five measured above 30 came out 18 to 110% too high. The inverse capacitance failed its check, and in trials on about 40 stacks a thicker film, a tighter relaxation or an electrode's finer k-mesh moved it by up to 0.8 m²/F, but for one that then fell into another structure.", "warnings": ["Some of these results are doubtful; see the notes after them."], "errors_from_the_lines_bend_and_any_leak_alone": {"permittivity": 3.0, "inverse_capacitance_m2_per_F": 0.6}, "static_permittivity": 28.0, "inverse_interface_capacitance_m2_per_F": 8.5, "added_oxide_thickness_A": 2.9, "notes_on_the_results": {"warnings": ["The gate stack's results may be inaccurate because the permittivity varies by 11.8% near the middle of the film. Use a thicker film of one material."]}}, "with_frozen_ions": {"method": "r²SCAN+rVV10, on 6×3 k-points with 0.026 eV of Fermi–Dirac smearing. A charged sheet over the film draws in 3×10¹² holes per cm², and the values come from a straight line through the potential's change in the film. The ions are frozen. Electrons were tried first, with frozen ions, and gave no value.", "program": "Our DFT code (PAW, 500 eV)", "known_error": "The permittivity was 5% too high on average, against 36 measured crystals. This inverse capacitance wasn't compared with measurements. A k-mesh twice as fine moved it by up to 0.3 m²/F on ten electrodes. VASP repeated it within 0.5 on five of the six stacks that had a value in both codes.", "warnings": ["Some of these results are doubtful; see the notes after them."], "errors_from_the_lines_bend_and_any_leak_alone": {"permittivity": 0.05, "inverse_capacitance_m2_per_F": 0.3}, "electronic_permittivity": 5.12, "inverse_interface_capacitance_m2_per_F": 8.6, "added_oxide_thickness_A": 3.0, "notes_on_the_results": {"warnings": ["The gate stack's results may be far off because 1.0% of the carriers leaked into the film. Try fewer carriers or a smaller smearing width. If the film atoms closest to the channel are conducting, move dielectric_boundary past them."]}}, "bulk_crystal": {"method": "The dielectric response of the film's bulk crystal in r²SCAN+rVV10, along the film's normal, at 0 K and in a fixed cell", "program": "our DFT code", "known_error": "Against measurements, the electronic value was 5% too high on average (41 crystals). The static one was a median of 5% off (43), but up to 60% too high where a mode is soft, and over three times too high in rutile.", "pressure_at_this_lattice_GPa": 0.1, "static_permittivity": 28.0, "electronic_permittivity": 5.12}, "structure": {"about": "As relaxed above. The first 112 atoms are the film's.", "cell_in_the_plane_A": [[0.0, 5.511], [-9.676, 0.0]], "symbols": "O O Ta Ta O O O O O O Ta Ta O O O O Ta Ta O O O O O O Ta Ta O O O O Ta Ta O O O O O O Ta Ta O O O O Ta Ta O O O O O O Ta Ta O O O O Ta Ta O O O O O O Ta Ta O O O O Ta Ta O O O O O O Ta Ta O O O O Ta Ta O O O O O O Ta Ta O O O O Ta Ta O O O O O O Ta Ta O O S Mo S S Mo S S Mo S S Mo S S Mo S S Mo S", "positions_A": "-2.27 3.61 35.48; -2.57 0.86 35.48; -1.34 2.10 34.68; -3.49 4.86 34.68; -0.14 0.59 34.64; -4.70 3.35 34.64; -2.90 4.95 32.89; -1.94 2.20 32.89; -4.56 1.32 31.54; -0.28 4.07 31.54; -3.61 5.30 31.15; -1.22 2.54 31.15; -2.77 3.50 30.34; -2.07 0.75 30.34; -4.49 5.19 29.23; -0.35 2.44 29.23; -3.65 3.39 28.42; -1.19 0.64 28.42; -2.70 1.87 28.04; -2.14 4.62 28.04; -0.47 1.01 26.69; -4.37 3.76 26.69; -2.14 2.90 25.34; -2.70 0.15 25.34; -1.19 1.38 24.96; -3.65 4.13 24.96; -0.35 5.09 24.14; -4.49 2.33 24.14; -2.07 1.27 23.03; -2.77 4.02 23.03; -1.23 4.98 22.22; -3.61 2.22 22.22; -0.28 3.45 21.84; -4.56 0.70 21.84; -2.89 2.59 20.49; -1.95 5.35 20.49; -4.56 4.49 19.14; -0.28 1.73 19.14; -3.61 2.96 18.76; -1.23 0.21 18.76; -2.77 1.16 17.94; -2.07 3.92 17.95; -4.49 2.85 16.83; -0.35 0.10 16.84; -3.64 1.06 16.02; -1.19 3.81 16.03; -2.70 5.04 15.64; -2.14 2.28 15.64; -0.49 4.15 14.29; -4.34 1.42 14.29; -2.25 0.30 12.57; -2.59 3.06 12.50; -1.08 4.27 12.50; -3.75 1.51 12.50; -0.18 2.72 11.73; -4.66 5.50 11.71; -7.11 3.61 35.48; -7.40 0.86 35.48; -6.18 2.10 34.68; -8.33 4.86 34.68; -4.97 0.59 34.64; -9.54 3.35 34.64; -7.74 4.95 32.89; -6.77 2.20 32.89; -9.40 1.32 31.54; -5.11 4.07 31.54; -8.45 5.30 31.15; -6.06 2.54 31.15; -7.60 3.50 30.34; -6.91 0.75 30.34; -9.33 5.19 29.23; -5.18 2.44 29.23; -8.48 3.39 28.42; -6.03 0.64 28.42; -7.53 1.87 28.04; -6.98 4.62 28.04; -5.31 1.01 26.69; -9.20 3.76 26.69; -6.98 2.90 25.34; -7.53 0.15 25.34; -6.02 1.38 24.96; -8.49 4.13 24.96; -5.19 5.09 24.14; -9.32 2.33 24.14; -6.90 1.27 23.03; -7.61 4.02 23.03; -6.07 4.98 22.22; -8.44 2.22 22.22; -5.12 3.45 21.84; -9.40 0.70 21.84; -7.73 2.59 20.49; -6.78 5.35 20.49; -9.40 4.49 19.14; -5.12 1.73 19.14; -8.44 2.96 18.76; -6.06 0.21 18.76; -7.60 1.16 17.95; -6.91 3.92 17.94; -9.32 2.85 16.84; -5.19 0.10 16.83; -8.48 1.06 16.03; -6.03 3.81 16.02; -7.54 5.03 15.64; -6.97 2.28 15.64; -5.33 4.17 14.29; -9.18 1.40 14.29; -7.09 0.30 12.50; -7.42 3.05 12.57; -5.93 4.27 12.50; -8.59 1.51 12.50; -5.01 2.75 11.71; -9.49 5.47 11.73; -8.87 1.45 6.02; -0.81 0.53 7.57; -8.84 1.44 9.10; -2.41 1.44 6.01; -4.03 0.52 7.55; -2.44 1.44 9.12; -0.80 4.20 6.02; -2.42 3.28 7.55; -0.83 4.20 9.10; -5.64 1.44 6.00; -7.25 0.52 7.55; -5.65 1.44 9.08; -4.03 4.19 6.00; -5.64 3.28 7.55; -4.02 4.19 9.08; -7.26 4.19 6.01; -8.87 3.29 7.57; -7.24 4.20 9.12"}, "run_times": ["structure search with the learned potential PET-MAD and D3 (148 atoms): 181 s on 16 vCPUs (Intel Xeon).", "r²SCAN+rVV10 relaxation of the stack in our DFT code (130 atoms): 492 s on 16 vCPUs (AMD EPYC).", "r²SCAN+rVV10 gating of the stack with frozen ions in our DFT code, 2 runs (130 atoms): 573 to 667 s each on 16 vCPUs (AMD EPYC).", "r²SCAN+rVV10 gating of the stack with relaxed ions in our DFT code (130 atoms): 4,118 s on 32 vCPUs (AMD EPYC).", "r²SCAN+rVV10 dielectric response of the bulk crystal in our DFT code (14 atoms): 169 s on 16 vCPUs (AMD EPYC)."]}